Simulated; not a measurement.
{"formula": "CdTlSb", "space_group": "Pnma", "property": "plasma frequency and Fermi velocity", "method": {"name": "r²SCAN+rVV10", "program": "The DFT code and BoltzTraP2 26.3.1", "known_error": "In our tests on 28 metals, its plasma frequencies missed the measured ones by 13% in the median and were mostly too high, most of all in the magnets Fe and FeSn, at 1.7 and 2.6 times the measured."}, "caution": "Some of these results are doubtful; see the notes after them.", "structure": {"cell": {"a": 8.481, "b": 4.897, "c": 8.288}, "sites": [["Cd", "4c", 0.157, 0.25, 0.0884], ["Tl", "4c", 0.0051, 0.25, 0.6743], ["Sb", "4c", 0.3022, 0.25, 0.4027]], "relaxed_in": "r²SCAN+rVV10", "starting_structure": "a measured one from the Crystallography Open Database"}, "values": {"plasma_frequency_eV": null, "rms_fermi_velocity_1e5_m_per_s": null, "resistivity_times_mean_free_path_1e-16_ohm_m2": null}, "ground_state": {"method": "r²SCAN+rVV10", "program": "dft", "energy_above_hull_meV_per_atom": 0, "magnetic_order": "none"}, "notes_on_the_results": {"notes": ["BoltzTraP2 interpolated the bands from 720 irreducible k-points. The sums over the Fermi surface are at 300 K, without spin–orbit coupling. The plasma frequency is Drude's, unscreened. All electrons are taken to have one mean free path λ, which isn't calculated. Correlations that make electrons heavier are left out. The figures below failed a check, so they are only a guide, and aren't given as values.", "The plasma frequency is 0.52 eV along b, 0.43 along c and 0.40 along a, with a root mean square of 0.45. The root-mean-square velocity is 3.84 × 10⁵ m/s. On their own k-mesh, these sums have 0.015 states per eV and atom at the Fermi level.", "The resistivity times λ is 883 × 10⁻¹⁶ Ω m² along b, 1100 along c and 1200 along a, with a harmonic mean of 1000. A product of over 999 isn't given as a value, since it is only rough, and the k-mesh's noise can make it far too low.", "With under 0.02 states per eV and atom at the Fermi level the sums are unsure, since the k-meshes may miss or misjudge such small pockets of carriers.", "The remaining notes are on the crystal's structure and ground state.", "The ground state's bands, in r²SCAN+rVV10, touch or overlap only slightly, and that functional can close a real gap."]}, "run_times": {"this_property": ["r²SCAN+rVV10 single point with band energies, 7 runs (12 atoms, 72 k-points): from 14 s (bands at 52 k-points) to 45 s (bands at 720 k-points) on 16 vCPUs (AMD EPYC), summing to 3.1 min.", "BoltzTraP2, band interpolation and Boltzmann transport, 4 runs (12 atoms, 4 bands): from 2 s (287 irreducible k-points) to 5 s (720 irreducible k-points) on 4 vCPUs (Intel Xeon), summing to 13 s.", "Together these used 50 vCPU-minutes."]}}